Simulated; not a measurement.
{"formula": "C10H15ClN4O2S", "space_group": "P-1", "property": "band gap", "method": {"name": "HSE06, without phonons or spin–orbit coupling, but for the values that name the coupling", "program": "dft", "known_error": ""}, "notes": ["Coordinates of k are in the reciprocal axes of the conventional cell."], "structure": {"cell": {"a": 7.555, "b": 7.925, "c": 12.3, "alpha": 76.02, "beta": 77.1, "gamma": 63.02}, "sites": [["C", "2i", 0.0312, 0.2943, 0.196], ["C", "2i", 0.0315, 0.0194, 0.684], ["C", "2i", 0.0881, 0.9701, 0.2108], ["C", "2i", 0.0891, 0.6868, 0.7016], ["C", "2i", 0.1254, 0.8452, 0.6396], ["C", "2i", 0.1814, 0.7952, 0.1574], ["C", "2i", 0.1784, 0.4971, 0.6611], ["C", "2i", 0.258, 0.8293, 0.5342], ["C", "2i", 0.42, 0.1398, 0.3254], ["C", "2i", 0.4249, 0.7326, 0.8519], ["H", "2i", 0.0638, 0.4097, 0.1427], ["H", "2i", 0.0676, 0.7813, 0.1226], ["H", "2i", 0.0958, 0.4136, 0.7076], ["H", "2i", 0.1416, 0.1504, 0.5578], ["H", "2i", 0.1998, 0.1255, 0.0772], ["H", "2i", 0.168, 0.5152, 0.5717], ["H", "2i", 0.2412, 0.667, 0.2204], ["H", "2i", 0.3015, 0.8008, 0.0905], ["H", "2i", 0.2822, 0.7967, 0.9043], ["H", "2i", 0.3402, 0.6918, 0.5046], ["H", "2i", 0.3888, 0.3549, 0.7567], ["H", "2i", 0.4134, 0.0102, 0.8047], ["H", "2i", 0.419, 0.6349, 0.8054], ["H", "2i", 0.4577, 0.3481, 0.0929], ["H", "2i", 0.4912, 0.8414, 0.3583], ["O", "2i", 0.0511, 0.1788, 0.6311], ["O", "2i", 0.3869, 0.3931, 0.6746], ["N", "2i", 0.1138, 0.1275, 0.1562], ["N", "2i", 0.277, 0.9827, 0.479], ["N", "2i", 0.4025, 0.9744, 0.3837], ["N", "2i", 0.4615, 0.8854, 0.7736], ["S", "2i", 0.3034, 0.3472, 0.3756], ["Cl", "2i", 0.3068, 0.2287, 0.9189]], "relaxed_in": "r²SCAN+rVV10", "starting_structure": "a measured one from the Crystallography Open Database"}, "values": {"band_gap_eV": 2.73, "gap_type": "indirect", "valence_top_at": "zone-boundary point k = (0.5, 0.5, 0)", "conduction_bottom_at": "zone-boundary point k = (0, 0, 0.5)", "least_direct_gap_eV": 2.78, "least_direct_gap_at": "zone-boundary point k = (0, 0, 0.5)", "band_gap_with_spin_orbit_eV": 2.72}, "ground_state": {"method": "r²SCAN+rVV10", "program": "dft", "energy_above_hull_meV_per_atom": 216, "band_gap_eV": 1.97, "magnetic_order": "none"}, "notes_on_the_results": {"notes": ["The gap with spin–orbit coupling is HSE06's, less the 0.01 eV that the coupling takes from the gap in r²SCAN on this structure."]}, "run_times": {"this_property": ["HSE06 single point with band energies (66 atoms, 18 k-points, bands at 6 k-points): 45 s on 32 vCPUs (Intel Xeon).", "r²SCAN single point, 2 runs (66 atoms): 19 s (18 k-points) and 34 s (75 k-points) on 16 vCPUs (Intel Xeon).", "r²SCAN single point with band energies, 2 runs (66 atoms, 18 k-points): 27 s (bands at 38 k-points) and 1.9 min (bands at 96 k-points) on 16 vCPUs (Intel Xeon).", "r²SCAN+SOC single point with band energies (66 atoms, 18 k-points, with a search for the band edges over many further k-points): 16 s on 16 vCPUs (AMD EPYC).", "Together these used 80 vCPU-minutes.", "Of these, the runs added for a study of the band edges with spin–orbit coupling (methods run: r²SCAN, r²SCAN+SOC) used 56 vCPU-minutes.", "A calculation may also rest on runs that weren't added for it."]}}